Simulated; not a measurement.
{"formula": "BaAlRuO6", "space_group": "P312", "property": "a calculation that gave no result", "of": {"calculation": "magnetocrystalline anisotropy", "settings": {"functional": "r2SCAN", "self-consistent": false}}, "method": {"name": "magnetocrystalline anisotropy, for the crystal as relaxed in r²SCAN", "program": "dft"}, "notes": ["The remaining notes are on the crystal's structure and ground state.", "r²SCAN can choose the wrong magnetic order, or give one to a crystal that really has none."], "caution": "The crystal's structure or ground state is in some doubt; see the notes after the results.", "structure": {"cell": {"a": 5.073, "c": 5.644}, "sites": [["Ba", "1a", 0, 0, 0], ["Al", "1d", "1/3", "2/3", 0.5], ["Ru", "1f", "2/3", "1/3", 0.5], ["O", "6l", 0.411, 0.0017, 0.6932]], "relaxed_in": "r²SCAN", "starting_structure": "a calculated one from the Alexandria database"}, "ground_state": {"method": "r²SCAN", "program": "dft", "energy_above_hull_meV_per_atom": 95, "magnetic_order": "antiferromagnetic"}, "notes_on_the_results": {"notes": ["The anisotropy is not settled, since second variation couldn't be solved, and self-consistent runs alone aren't made for an order of so low a symmetry. The finest k-mesh has 75 points, with a smearing of 0.05 eV.", "The remaining notes are on the crystal's structure and ground state.", "Without a U, the gap in r²SCAN of a compound with moments on an open d shell can be several times too narrow.", "The ground state leaves out spin–orbit coupling, which is strong on Ru, and can change or remove the moments, and with them the order and any gap."]}, "run_times": {"this_calculation": ["r²SCAN single point with force-theorem magnetic anisotropy, stopped by an error (18 atoms, 75 k-points, spin-polarised): 51 s on 16 vCPUs (AMD EPYC).", "r²SCAN single point (18 atoms, 75 k-points, spin-polarised): 18 s on 16 vCPUs (AMD EPYC).", "pymatgen, Ewald sums of magnetic dipoles: 1 s on 4 vCPUs (AMD EPYC).", "Together these used 18 vCPU-minutes."]}}